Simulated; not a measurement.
{"guest": "Ga", "face": "NiAl(100)", "about": "Ga in place of Al, from the face inwards. That bears on whether it gathers at the face of a growing film of NiAl, or is buried in it. The face was cut from the crystal with a = 2.88 Å, with Al outermost.", "method": "Plane-wave PAW DFT in VASP 6.6.1, with its usual datasets at 450 eV. rev-vdW-DF2 made the structures, from the proposals of the learned potential PET-MAD. RPBE, BEEF-vdW and r²SCAN+rVV10 are single points on those, with all lengths scaled to each one's own lattice. The face is an ideal one, in a small cell with no other defect, and energies are electronic unless they say otherwise. The slab is Al40Ni32, 11.5 Å thick with its lowest 24 atoms held, in a cell of 0.66 nm² by 25 Å. Its k-mesh is 3×3 for structures and 4×4 shifted for energies, which are extrapolated from a Gaussian smearing of 0.2 eV, and have a dipole correction. The slab's runs have no spin, and each state was tested for a magnet from one start in rev-vdW-DF2. Against rev-vdW-DF2's, lengths are +1.3% in RPBE, +0.7% in BEEF-vdW, -0.7% in r²SCAN+rVV10. The guest is counted from GaH3 less 3/2 H2, in the gas, and the atom that it replaces from solid Al, which needn't be in equilibrium with this compound.", "search": "One Al atom was replaced in each of 3 of its planes. At each site, PET-MAD relaxed 32 starts up to 1.5 Å off the site, and DFT the lowest one or two that stayed within 2.4 Å of it and left the other atoms on theirs. Any structure in which whole planes of the film had slid was set aside, even if lower, since these values are for the unfaulted film. The guest may be lower between the atoms, on top of the face, or where a neighbour has filled the site, none of which is sought here, and nor is any barrier.", "known_errors": ["Our check against measurements, mostly quoted ones, had only lone atoms in pure metals, with no halogen and only two on a lattice site. It added the interstitials' zero-point energies. For the deepest H's energy against the enthalpy of solution in the bulk, in 14 cases (H), rev-vdW-DF2 was off by a mean 0.11 eV (24% of their mean size), and by 21% in the changes between them, which met our mark. The first figure is 42% in RPBE, 52% in BEEF-vdW and 23% in r²SCAN+rVV10. For the face's state against the deepest, beside the enthalpy of segregation, in 15 cases (C, S, Si and H), rev-vdW-DF2 was off by a mean 0.29 eV (23% of their mean size), and by 56% in the changes between them, which missed our mark. The first figure is 25% in RPBE, 25% in BEEF-vdW and 30% in r²SCAN+rVV10. Those on a lattice site were off by 0.70 eV (50%) and 0.75 eV (79%), against measurements that we had marked beforehand as weak.", "In random samples, the differences between a case's states and tops moved by a mean 0.01 eV (1% of their mean size) and at most 0.10 eV, in 174 cases, with two more k-points each way in rev-vdW-DF2. Lone atoms' formation energies then moved by a mean 0.01 eV (1% of their mean size) and at most 0.14 eV, in 171 cases. The Bader charges' grid wasn't tested.", "Our DFT code, a second code with its own datasets, differed on the energies between states and tops by a mean 0.02 eV (1% of their mean size) and at most 0.14 eV, in 122 cases, and in r²SCAN+rVV10 by a mean 0.02 eV (1% of their mean size) and at most 0.15 eV, in 122 cases. It didn't repeat the formation energies.", "On lattice sites, a larger slab moved those differences in rev-vdW-DF2 by a mean 0.11 eV (13% of their mean size) and at most 0.53 eV, in 18 cases, and the formation energies by a mean 0.09 eV (5% of their mean size) and at most 0.59 eV, in 20 cases.", "Between the atoms, a larger slab moved those differences in rev-vdW-DF2 by a mean 0.08 eV (4% of their mean size) and at most 0.37 eV, in 9 cases, and the formation energies by a mean 0.05 eV (4% of their mean size) and at most 0.20 eV, in 9 cases.", "With three times the starts, on the same potential, 1 of 119 states and 1 of 15 tops were new or over 0.05 eV lower."], "sites": [{"site_under_the_outermost_atoms_Å": 0.0, "the_guest_lies": "in the site", "formation_energy_eV": {"rev-vdW-DF2": -1.35, "RPBE": -1.06, "BEEF-vdW": -1.28, "r²SCAN+rVV10": -1.36, "range": "0.30 eV, 24% of their mean size", "signs": "agree"}, "energy_over_that_at_5.7_Å_eV": {"rev-vdW-DF2": -0.45, "RPBE": -0.51, "BEEF-vdW": -0.56, "r²SCAN+rVV10": -0.38, "range": "0.18 eV, 38% of their mean size", "signs": "agree"}, "in_rev-vdW-DF2": {"move_off_the_site_Å": 0.13, "height_over_the_clean_face's_outermost_atoms_Å": 0.13, "nearest_neighbours_Å": {"Ni": [2.54, 2.54, 2.54, 2.54], "Al": [2.86, 2.86, 2.87, 2.87, 2.98]}, "bader_charge_e": -0.11, "largest_move_of_a_film_atom_Å": 0.03, "it_and_its_neighbours_Å": "Ga 0.00 0.00 0.13; Ni 0.00 2.04 -1.39; Ni 0.00 -2.04 -1.39; Ni -2.04 0.00 -1.39; Ni 2.04 0.00 -1.39; Al -2.02 -2.02 -0.01; Al 2.02 -2.02 -0.01; Al 2.02 2.02 -0.01; Al -2.02 2.03 -0.01; Al 0.00 0.00 -2.85"}}, {"site_under_the_outermost_atoms_Å": 2.9, "the_guest_lies": "in the site", "formation_energy_eV": {"rev-vdW-DF2": -0.91, "RPBE": -0.56, "BEEF-vdW": -0.74, "r²SCAN+rVV10": -0.96, "range": "0.40 eV, 50% of their mean size", "signs": "agree"}, "energy_over_that_at_5.7_Å_eV": {"rev-vdW-DF2": 0.0, "RPBE": -0.01, "BEEF-vdW": -0.01, "r²SCAN+rVV10": 0.01, "range": "0.02 eV, of values near zero", "signs": "too near zero to tell"}, "in_rev-vdW-DF2": {"move_off_the_site_Å": 0.01, "height_over_the_clean_face's_outermost_atoms_Å": -2.85, "nearest_neighbours_Å": {"Ni": [2.51, 2.51, 2.51, 2.51, 2.53, 2.53, 2.53, 2.53], "Al": [2.87, 2.88, 2.89, 2.89, 2.89, 2.89]}, "bader_charge_e": 0.16, "largest_move_of_a_film_atom_Å": 0.03, "it_and_its_neighbours_Å": "Ga 0.00 0.00 -2.85; Ni 2.04 0.00 -4.30; Ni 0.00 2.04 -4.30; Ni 0.00 -2.04 -4.30; Ni -2.04 0.00 -4.30; Ni 0.00 -2.04 -1.35; Ni -2.04 0.00 -1.35; Ni 0.00 2.04 -1.35; Ni 2.04 0.00 -1.35; Al 0.00 0.00 0.02; Al 0.00 0.00 -5.73; Al 2.04 2.04 -2.85; Al -2.04 2.04 -2.85; Al -2.04 -2.04 -2.85; Al 2.04 -2.04 -2.85"}}, {"site_under_the_outermost_atoms_Å": 5.7, "the_guest_lies": "in the site", "formation_energy_eV": {"rev-vdW-DF2": -0.9, "RPBE": -0.55, "BEEF-vdW": -0.73, "r²SCAN+rVV10": -0.97, "range": "0.42 eV, 53% of their mean size", "signs": "agree"}, "in_rev-vdW-DF2": {"move_off_the_site_Å": 0.0, "height_over_the_clean_face's_outermost_atoms_Å": -5.73, "nearest_neighbours_Å": {"Ni": [2.49, 2.49, 2.49, 2.49, 2.49, 2.49, 2.49, 2.49], "Al": [2.88, 2.88, 2.89, 2.89, 2.89, 2.89]}, "bader_charge_e": 0.18, "largest_move_of_a_film_atom_Å": 0.01, "it_and_its_neighbours_Å": "Ga 0.00 0.00 -5.73; Ni 0.00 2.04 -4.30; Ni 2.04 0.00 -4.30; Ni 0.00 -2.04 -4.30; Ni -2.04 0.00 -4.30; Ni 0.00 -2.04 -7.15; Ni 0.00 2.04 -7.15; Ni -2.04 0.00 -7.15; Ni 2.04 0.00 -7.15; Al 0.00 0.00 -8.60; Al 0.00 0.00 -2.85; Al -2.04 -2.04 -5.73; Al -2.04 2.04 -5.73; Al 2.04 2.04 -5.73; Al 2.04 -2.04 -5.73"}}], "doubts": ["Some of these results are doubtful; see the notes after them."], "notes_on_the_results": {"doubts": ["The clean slab may be a magnet, as its test with spin gave no usable energy."]}, "run_times": ["rev-vdW-DF2 single points on a crystal at several volumes in VASP, 2 runs (1 to 2 atoms): 364 to 381 s each on 16 vCPUs (AMD EPYC).", "RPBE single points on a crystal at several volumes in VASP, 2 runs (1 to 2 atoms): 19 to 28 s each on 16 vCPUs (AMD EPYC).", "BEEF-vdW single points on a crystal at several volumes in VASP, 2 runs (1 to 2 atoms): 347 to 385 s each on 16 vCPUs (AMD EPYC).", "r²SCAN+rVV10 single points on a crystal at several volumes in VASP, 2 runs (1 to 2 atoms): 86 to 100 s each on 16 vCPUs (AMD EPYC).", "a search with the learned potential PET-MAD, 4 runs (72 atoms): 47 to 52 s each on 16 vCPUs (AMD EPYC, Intel Xeon).", "rev-vdW-DF2 relaxation of a slab in VASP, with the learned potential PET-MAD choosing the steps, 5 runs (72 atoms): 341 to 678 s each on 16 vCPUs (AMD EPYC, Intel Xeon).", "rev-vdW-DF2 single point on a slab in VASP, with Bader's charges by critic2, 4 runs (72 atoms): 453 to 554 s each on 16 vCPUs (AMD EPYC, Intel Xeon).", "RPBE, BEEF-vdW and r²SCAN+rVV10 single points on a slab in VASP, 4 runs (72 atoms): 2,732 to 3,139 s each on 16 vCPUs (AMD EPYC, Intel Xeon).", "rev-vdW-DF2 test for spin in VASP, 4 runs (72 atoms): 5,121 to 8,269 s each on 16 vCPUs (AMD EPYC, Intel Xeon).", "rev-vdW-DF2 relaxation of a molecule, and its single points in four functionals, in VASP, 2 runs (2 to 4 atoms): 132 to 321 s each on 16 vCPUs (AMD EPYC)."]}